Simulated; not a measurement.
{"formula": "Na2CaNpSe4", "space_group": "P2/m", "property": "orbital make-up of the electronic states", "method": {"name": "r²SCAN+rVV10, with Löwdin's projections of the states", "program": "our DFT code", "known_error": "In our tests on 61 crystals, our DFT code and VASP agreed within 0.05 eV on a centre and 1 point on a share nine times in ten, but another choice of orbitals often changes a share by 10 to 60% of itself, and typically moves a centre by 0.1 eV, or by 0.3 for an early metal's d and 0.7 for a metal's p."}, "notes": ["Our DFT code projects the states on free atoms' orbitals, made orthogonal by Löwdin's method, and our own script averages over energy, so counts and shares are approximate.", "A shell's centre is the mean energy of the middle 80% of its filled states, over all its element's atoms, and its marks are the means around their 10% and 90% points. Its count includes its share of the bonds, so a formally empty shell has one too.", "Energies are from the valence-band top, and states are counted down to −12 eV, or −17 for Np 6d and Se 4p. A shell may have gaps between its marks, so its centre is a mean and needn't be a level. Weight in a distant band can pull a mark far out, and the centre too.", "In reality the 5f states of Np are much changed by spin–orbit coupling and by correlation, which are left out, so their figures are only a rough guide.", "The shares of the highest filled and the lowest empty state are means over any states that are degenerate with them. Those within 0.3 eV can differ, since a flatter band nearby can outweigh that state.", "The rest of the states lies in shells that aren't named, such as most elements' outer s, or in no orbital, as between the atoms. Most metals' empty p shells aren't projected on, so their neighbours' counts and shares take in part of that weight.", "The empty d shell of Ca is projected on for the shares, and not for the counts.", "The d shells of Ca and Np are wide enough to take in part of the neighbours' states, so their weight in the filled states can be too high.", "These states are calculated without spin–orbit coupling, which would split Se 4p.", "The remaining notes are on the crystal's structure and ground state.", "A partly filled 5f shell has several states in r²SCAN, and a calculation can end in one that is up to 0.1 eV per atom above the lowest, with another gap and another ranking of the magnetic orders.", "The ground state's moments on neptunium are the spins alone, without the orbital moments that spin–orbit coupling brings. The real moments on neptunium, and their order, may be quite different, or they may vanish.", "r²SCAN puts the filled 5f levels of neptunium too high and the empty ones too low, so the real gap may be much wider than r²SCAN's.", "With spin–orbit coupling a gap in r²SCAN+rVV10 is usually too narrow, so it needn't be nearer the real one than the gap without.", "r²SCAN+rVV10 can choose the wrong magnetic order, or give one to a crystal that really has none."], "caution": "The crystal's structure or ground state is in some doubt; see the notes after the results.", "values": {"filled_shells": {"Np 6d": {"electrons_per_atom": 2.3, "centre_eV": null, "lower_mark_eV": null, "upper_mark_eV": -1.3}, "Np 5f": {"electrons_per_atom": 3.9, "centre_eV": -0.78, "lower_mark_eV": -1.7, "upper_mark_eV": -0.3}, "Se 4p": {"electrons_per_atom": 4.9, "centre_eV": -1.63, "lower_mark_eV": -2.9, "upper_mark_eV": -0.6}}, "shares_within_0.3_eV_of_the_valence_band_top_percent": {"Np 5f": 50, "Se 4p": 46, "Ca 3d": 2, "Np 6d": 1, "the rest": 2}, "shares_within_0.3_eV_of_the_conduction_band_bottom_percent": {"Np 5f": 83, "Se 4p": 11, "Np 6d": 2, "Ca 3d": 2, "the rest": 2}, "shares_of_the_highest_filled_state_percent": {"Se 4p": 58, "Np 5f": 41, "the rest": 1}, "shares_of_the_lowest_empty_state_percent": {"Np 5f": 87, "Se 4p": 6, "Ca 3d": 5, "the rest": 2}}, "structure": {"cell": {"a": 7.198, "b": 4.186, "c": 7.221, "beta": 109.05}, "sites": [["Na", "1a", 0, 0, 0], ["Na", "1e", 0.5, 0.5, 0], ["Ca", "1f", 0, 0.5, 0.5], ["Np", "1g", 0.5, 0, 0.5], ["Se", "2m", 0.2576, 0, 0.7327], ["Se", "2n", 0.264, 0.5, 0.2661]], "relaxed_in": "r²SCAN+rVV10", "starting_structure": "a calculated one from the Alexandria database"}, "ground_state": {"method": "r²SCAN+rVV10", "program": "our DFT code", "energy_above_hull_meV_per_atom": null, "magnetic_order": "antiferromagnetic", "kind_of_order_is_decided_in_this_method": false}, "notes_on_the_results": {"notes": ["Part of Np 6d lies far down, among the s bands, which pull its lower mark down to −11.8 eV, and can pull its centre too, which comes out at −3.49 eV, so neither is given as a value.", "The remaining notes are on the crystal's structure and ground state.", "The magnetic order is undecided, since the states that were compared may fill their orbitals differently.", "Two rougher runs on one structure, from the same starting spins, ended 23 meV per atom apart, probably in different states of the electrons, so the differences between the crystal's magnetic orders are in doubt."]}, "run_times": {"this_property": ["Our DFT code, r²SCAN+rVV10 single point with density of states, 2 runs (16 atoms, 72 k-points, 416-point k-mesh for the density of states, spin-polarised): 7.1 to 7.8 min each on 16 vCPUs (Intel Xeon).", "Of these, the runs added for the analysis of the shells (methods run: r²SCAN+rVV10) used 2.1 vCPU-hours.", "Of these, the runs added for the analysis of the band edges (methods run: r²SCAN+rVV10) used 1.9 vCPU-hours.", "A calculation may also rest on runs that weren't added for it."]}}